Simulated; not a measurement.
{"formula": "DyAuPb", "space_group": "F-43m", "property": "Seebeck coefficient against doping and temperature", "of": {"carriers": "holes"}, "method": {"name": "Boltzmann equation at a constant relaxation time, on HSE06's bands without spin–orbit coupling, as our own script fitted them to its levels and r²SCAN's", "program": "Our DFT code and BoltzTraP2 26.3.1", "known_error": "In our tests on five undoped semimetals at 300 K, it had the wrong sign in two, and missed the measured coefficients by 8 to 79 μV/K, while it gave another, Fe₂VAl, a false gap of about 1 eV. In later tests with our DFT code on ScAs and WSi₂, whose bands overlap by over 1 eV, it had the right signs, and missed their small coefficients by up to 7 μV/K. Our only test on a doped crystal whose bands overlap by over 0.1 eV in r²SCAN was Cu₃SbSe₄, which is really a semiconductor, and there it missed measured coefficients by up to 370 μV/K. Those tests were with spin–orbit coupling."}, "notes": ["The undoped values hang on the gap, and the coefficient above all on the assumption that electrons and holes have the same relaxation time.", "Each mass is that of one parabolic band with as many holes and the same conductivity or Seebeck coefficient. Those are of the holes alone, and count the undoped crystal's own among them.", "While one sign of carrier conducts, the coefficient depends on how the relaxation time changes with energy, and not on its length. The second set of values has scattering in proportion to the density of states, which in doped crystals missed measurements by more, nearly always falling short, and sometimes had the wrong sign.", "The highest power factor is sought among the dopings of 10¹⁷ to 10²¹ per cm³ that give the coefficient the carriers' own sign, and leave the Fermi level within 0.5 eV of the gap.", "Doping only moves the Fermi level in the static crystal's bands, which is crude at 10²¹ per cm³. Phonon drag and polarons are left out, and whether the crystal can be so doped or so heated isn't calculated.", "The remaining notes are on the crystal's structure and ground state.", "Dy is calculated as trivalent, with its 4f electrons held in the core, so their moment and levels are left out. Its PAW file is pslibrary's, regenerated with an added f projector that was set by agreement with VASP.", "The ground state's values with spin–orbit coupling are our DFT code's without it, plus the changes that VASP finds in r²SCAN, since our DFT code can't add it with our PAW files that hold 4f electrons in the core."], "caution": "Some of these results are doubtful; see the notes after them.", "structure": {"cell": {"a": 6.775}, "sites": [["Dy", "4a", 0, 0, 0], ["Au", "4c", 0.25, 0.25, 0.25], ["Pb", "4b", 0.5, 0.5, 0.5]], "relaxed_in": "r²SCAN", "starting_structure": "a measured one from the Crystallography Open Database"}, "values": {"net_doping_per_cm3": [1e+18, 1e+19, 1e+20, 1e+21], "seebeck_coefficient_microvolt_per_K": {"300 K": [-14, 151, 107, 25], "600 K": [-22, 11, 141, 49], "900 K": [-19, -7, 94, 71]}, "seebeck_coefficient_with_scattering_by_density_of_states_microvolt_per_K": {"300 K": [-52, -99, 5, 11], "600 K": [-32, -40, -51, 22], "900 K": [-19, -21, -26, 30]}, "conductivity_over_relaxation_time_1e18_per_ohm_m_s": {"300 K": [0.98, 1.3, 8.7, 76], "600 K": [5.1, 5.1, 9.5, 74], "900 K": [11, 11, 13, 72]}, "undoped_seebeck_coefficient_microvolt_per_K": {"300 K": -40, "600 K": -26, "900 K": -21}, "undoped_seebeck_coefficient_with_scattering_by_density_of_states_microvolt_per_K": {"300 K": -46, "600 K": -31, "900 K": -19}, "undoped_conductivity_over_relaxation_time_1e18_per_ohm_m_s": {"300 K": 0.99, "600 K": 5.1, "900 K": 11}, "undoped_carriers_of_each_sign_per_cm3": {"300 K": 4.6e+18, "600 K": 2.8e+19, "900 K": 6.5e+19}, "fermi_level_below_the_valence_band_top_eV": {"300 K": [-0.04, -0.01, 0.08, 0.4], "600 K": [-0.03, -0.02, 0.06, 0.39], "900 K": [-0.03, -0.02, 0.04, 0.38]}, "conductivity_mass_in_electron_masses": {"300 K": [0.31, 0.31, 0.32, 0.37], "600 K": [0.33, 0.33, 0.33, 0.38], "900 K": [0.34, 0.34, 0.34, 0.39]}, "seebeck_mass_in_electron_masses": {"300 K": [0.87, 0.86, 0.85, 0.83], "600 K": [0.85, 0.85, 0.85, 0.82], "900 K": [0.85, 0.85, 0.84, 0.82]}, "highest_power_factor_over_relaxation_time_1e10_W_per_m_K2_s": {"300 K": 10, "600 K": 26, "900 K": 43}, "doping_at_that_power_factor_per_cm3": {"300 K": 8e+19, "600 K": 3e+20, "900 K": 5e+20}, "seebeck_coefficient_at_that_power_factor_microvolt_per_K": {"300 K": 123, "600 K": 107, "900 K": 104}, "gap_of_these_bands_eV": 0.0}, "ground_state": {"method": "r²SCAN", "program": "our DFT code", "energy_above_hull_meV_per_atom": 0, "magnetic_order_without_4f_moments": "none"}, "notes_on_the_results": {"notes": ["The bands are r²SCAN's, corrected by a fit to HSE06's own levels at 78 k-points. Near the edges the fit misses a point that is left out of it by about 11 meV, on average.", "The bands have next to no gap or overlap, against next to no gap or overlap in r²SCAN. A narrow gap or an overlap can change much with the method, and these results with it. The 4f electrons of Dy are held in the core. That leaves out their moments, which would scatter the carriers, and their levels, which may lie in the gap and trap them.", "Within 0.3 eV of their top, the valence bands have maxima at Γ (one valley, shared by 2 bands) and at Γ (one valley, 0.10 eV lower).", "These bands leave out spin–orbit coupling, which our DFT code can't give with the PAW files that we made to hold 4f in the core. It would change the coefficient wherever it splits or moves a band's edge, and may well split the holes', which several bands share. In VASP's r²SCAN, the bands have an overlap of 0.13 eV with it, and a gap or overlap of under 0.05 eV without.", "The sums count the calculated bands' states within 1.2 eV of the band edges, with BoltzTraP2's limit on the Fermi function's argument (fd._FD_XMAX) set to 60. For the second set, our script finds the mean squared velocity at each energy in bins of 0.005 meV, on up to eight randomly shifted k-meshes.", "BoltzTraP2 interpolated the bands from 173 k-points that symmetry leaves distinct, and misses further points near the edges by about 3 meV. As a check, the sums were repeated with those further points in the interpolation, and on a coarser mesh of the interpolated bands, each time with other random shifts. That changes the given tables of Seebeck coefficients and conductivities by 3% or less, with a coefficient's size taken as at least 86 μV/K and at most 500.", "If the real crystal has a gap, even HSE06 may leave it too narrow or closed, since the structure was relaxed without one, which can move the bonds that set it.", "The undoped crystal's own electrons and holes change the coefficient by 10 μV/K or more up to 10¹⁹ per cm³ at 300 K, up to 10²⁰ at 600 K and up to 10²⁰ at 900 K, and the second set's often at heavier doping and lower temperature too. Those values, of which some even have their sign reversed, hang on the gap, and on giving electrons and holes the same relaxation time.", "The remaining notes are on the crystal's structure and ground state.", "The ground state's bands, in r²SCAN, touch or overlap only slightly, and that functional can close a real gap."]}, "run_times": {"this_property": ["Our DFT code, r²SCAN single point with band energies, 5 runs (3 atoms, 9×9×9 k-mesh): from 9 s (bands at 84 k-points) to 11 s (bands at 82 k-points) on 4 vCPUs (Intel Xeon), summing to 48 s.", "Gaussian-process model of a hybrid's correction to the bands, 4 runs: 1 to 2 s each on 4 vCPUs (AMD EPYC), summing to 5 s.", "Our DFT code, HSE06 single point with band energies, 3 runs (3 atoms, 5×5×5 k-mesh, light settings): from 71 s (bands at 20 k-points) to 1.7 min (bands at 28 k-points) on 16 vCPUs (Intel Xeon), summing to 4.1 min.", "BoltzTraP2, band interpolation and Boltzmann transport, 3 runs (3 atoms, 4 bands): from 28 s (209 irreducible k-points) to 50 s (173 irreducible k-points) on 4 vCPUs (AMD EPYC), summing to 1.8 min.", "BoltzTraP2, band interpolation and search for valleys (3 atoms, 4 bands, 173 irreducible k-points): 16 s on 4 vCPUs (AMD EPYC).", "Together these used 77 vCPU-minutes."]}}